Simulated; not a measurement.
{"formula": "Sb3Te2", "space_group": "R-3m", "property": "relaxed structure and formation energy", "method": {"name": "r²SCAN+rVV10", "program": "dft", "known_error": "On compounds with a large volume per atom in our tests, it missed measured formation enthalpies by 0.06 eV per atom and volumes by 1.7% on average. Its competing phases and elements may have used one too. Put on one zero, their energies agreed within 0.13 meV per atom in nine of ten, but about one magnetic run in fifty ended in another state."}, "notes": ["A learned potential took the relaxation's first steps, and DFT finished it. No distortion of lower symmetry was looked for, except any that an order of spins or orbitals brings, so the crystal may be unstable against one.", "The values with spin–orbit coupling rest on a further run, with no atom moved. All the others leave it out.", "The hull is built from a list of measured and predicted phases of these elements, in the same method. Most of those were relaxed by a learned potential and then loosely by DFT, which in a few left the potential's cell as it was.", "The states at the Fermi level are averaged over about 0.1 eV.", "A label such as Sb1 counts that element's sites, in the structure's order.", "The formation energy is relative to rhombohedral Sb and trigonal Te.", "Our list of phases has no other structure of this formula, so none was compared."], "caution": "Some of these results are doubtful; see the notes after them.", "structure": {"cell": {"a": 4.222, "c": 30.352}, "sites": [["Sb", "3a", 0, 0, 0], ["Sb", "6c", 0, 0, 0.1928], ["Te", "6c", 0, 0, 0.3941]], "relaxed_in": "r²SCAN+rVV10", "before_relaxation": {"source": "a calculated one from the Alexandria database", "space_group": "R-3m", "cell": {"a": 4.304, "c": 29.816}, "sites": [["Sb", "3a", 0, 0, 0], ["Sb", "6c", 0, 0, 0.1935], ["Te", "6c", 0, 0, 0.3955]]}}, "values": {"formation_energy_eV_per_atom": -0.05, "energy_above_hull_meV_per_atom": 36, "cohesive_energy_eV_per_atom": 2.73, "band_gap_eV": 0.0, "states_at_fermi_level_per_eV_per_atom": 0.54, "unenhanced_sommerfeld_coefficient_mJ_per_K2_per_mol_of_atoms": 1.27, "density_g_per_cm3": 6.6, "volume_Å3_per_atom": 31.24, "magnetic_order": "none", "formation_energy_with_spin_orbit_eV_per_atom": -0.047, "band_gap_with_spin_orbit_eV": 0.0, "states_at_fermi_level_with_spin_orbit_per_eV_per_atom": 0.55, "dimensions_of_bonding": 3, "is_polar": false, "nearest_neighbours_Å": {"Sb–Sb": 2.91, "Sb–Te": 3.06}, "neighbours": {"Sb1": "6 Te at 3.06 Å [SbTe₆ octahedron]", "Sb2": "3 Sb at 2.91 Å and 3 Te at 3.43 Å", "Te": "6 Sb (3 at 3.06 and 3 at 3.43 Å)"}, "lowest_mixture_of_other_formulas": [{"formula": "Sb8Te9", "space_group": "R-3m", "share_of_atoms": 0.756, "formation_energy_eV_per_atom": -0.115}, {"formula": "Sb", "share_of_atoms": 0.244}], "energy_above_that_mixture_meV_per_atom": 36}, "notes_on_the_results": {"notes": ["In a separate calculation of its elastic constants at 0 K, a strain lowered the structure's energy, so it came out mechanically unstable. These values are for it undistorted.", "The relaxed crystal is itself among the listed phases, one from Alexandria.", "No moments survive from a start with parallel spins."]}, "run_times": {"relaxation_and_ground_state": ["The learned potential PET-MAD, first guess at the structure, which DFT may not use (5 atoms): 13 s on 4 vCPUs (Intel Xeon).", "r²SCAN+rVV10 single point, 3 runs (5 atoms): from 6 s (338 k-points, light settings) to 7 s (338 k-points, spin-polarised, light settings) on 4 vCPUs, summing to 20 s.", "r²SCAN+rVV10 relaxation (5 atoms, 338 k-points, 8 steps): 9 s on 16 vCPUs (Intel Xeon).", "r²SCAN+rVV10 relaxation, 2 runs (5 atoms): 10 s (338 k-points, 2 steps) and 67 s (722 k-points, 7 steps) on 4 vCPUs (Intel Xeon).", "r²SCAN+rVV10 single point with band energies (5 atoms, 392 k-points, bands at 180 k-points): 15 s on 4 vCPUs (Intel Xeon 6975P-C).", "r²SCAN+rVV10 single point with density of states (5 atoms, 121 k-points, 968-point k-mesh for the density of states): 9 s on 4 vCPUs (Intel Xeon 6975P-C).", "r²SCAN+rVV10+SOC single point with density of states (5 atoms, 121 k-points, 968-point k-mesh for the density of states): 3 s on one H100 GPU.", "Together these used 11 vCPU-minutes and 3 s of an H100."]}}